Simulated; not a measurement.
{"formula": "Ce2NiB10", "space_group": "Pbam", "property": "surface energy and work function", "of": {"face": "(0 1 0)", "terminations": ["B, with Ni at 0.45 Å beneath it as cut", "2 B, with Ce at 0.27 Å beneath it as cut"]}, "method": {"name": "r²SCAN on a slab", "program": "dft", "known_error": "In our r²SCAN tests on four faces of Fe and Ni, work functions were 0.25 to 1.0 eV too low, and Fe's mean surface energy matched measurement; other magnets' are untested."}, "notes": ["The slab was started in the crystal's magnetic order, and no other was tried at the face.", "Its f electrons can settle in other orbitals than the crystal's, which isn't checked directly. In our tests that moved a metal's surface energy by about 0.1 J/m², and made an oxide's far too high.", "The surface stress is rough: in our test on one face of a metal, it went from 0.8 to 1.9 N/m with the mesh and the thickness.", "The moments are sizes, for each element's outermost atoms, however deep those lie. Each is within a sphere whose radius is about 0.4 of its atom's shortest bond, so a change in that bond at the face changes the value by that alone.", "The cut breaks 34.2 Ce–B (2.90 to 2.99 Å), 12.8 B–B (1.76 to 1.78 Å), 12.8 Ni–B (2.09 to 2.10 Å), 8.6 Ce–Ni (3.13 Å) and 4.3 Ce–Ce (3.72 Å) bonds per nm², for the two new faces together.", "The slab's two sides differ, so its energy and stress are their means, and any pair of numbers is in the order of the terminations.", "The slab is bare and stoichiometric. A learned potential (PET-OMat) chose its cut and starting positions, from which r²SCAN relaxed it, with its middle held. A reconstruction may have been missed, and no other thickness was tried.", "The remaining notes are on the crystal's structure and ground state.", "r²SCAN leaves the 4f electron of trivalent Ce at the Fermi level, which can make an insulator a metal. A partly filled 4f shell has several states in r²SCAN, and a calculation can end in one that is up to 0.1 eV per atom above the lowest.", "r²SCAN can give a metal moments that are too large, or that the real one lacks, and can choose the wrong order."], "caution": "Some of these results are doubtful; see the notes after them.", "values": {"mean_surface_energy_J_per_m2": 2.47, "work_function_eV": [5.06, 3.41], "mean_tensile_surface_stress_averaged_over_directions_N_per_m": 0.7, "outer_atoms_move_out_from_slab_middle_A": [{"B": -0.3}, {"B": -0.19}], "moment_within_spheres_of_topmost_atoms_μB": [{"Ce": 0.56}, {"Ce": 0.84}], "their_moment_within_spheres_in_the_crystal_μB": [{"Ce": 0.59}, {"Ce": 0.59}]}, "structure": {"cell": {"a": 5.604, "b": 11.15, "c": 4.168}, "sites": [["Ce", "4g", 0.1866, 0.3622, 0], ["Ni", "2b", 0, 0, 0.5], ["B", "4h", 0.031, 0.187, 0.5], ["B", "4h", 0.1266, 0.5407, 0.5], ["B", "4h", 0.1579, 0.6977, 0.5], ["B", "8i", 0.1993, 0.1135, 0.1996]], "relaxed_in": "r²SCAN", "starting_structure": "a measured one from the Crystallography Open Database", "slab": {"atoms": 26, "thickness_A": 11.1, "surface_cell": {"a": 4.17, "b": 5.6, "gamma": 90.0}}}, "ground_state": {"method": "r²SCAN", "program": "dft", "energy_above_hull_meV_per_atom": 0, "magnetic_order": "ferromagnetic"}, "notes_on_the_results": {"notes": ["Those differ slightly, which adds to the error of any difference between the runs, and can by itself fail a check."]}, "run_times": {"this_property": ["The learned potential PET-OMat, first guess at the structure, which DFT may not use (26 atoms): 8 s on 4 vCPUs (Intel Xeon).", "The learned potential PET-OMat, screening and relaxations of candidate slabs, 4 runs: from 84 s (at most 96 atoms, 1 face) to 5.5 min (at most 200 atoms, 8 faces) on 16 vCPUs (Intel Xeon), summing to 11 min.", "r²SCAN relaxation in a fixed cell (130 atoms, 16 k-points, spin-polarised, cell with vacuum, 5 steps): 7.6 min on 16 vCPUs (AMD EPYC).", "r²SCAN single point, 2 runs (spin-polarised): 3.5 min (26 atoms, 840 k-points) and 7.0 min (130 atoms, 30 k-points, cell with vacuum) on 16 vCPUs (AMD EPYC).", "r²SCAN relaxation in a fixed cell, stopped by an error (26 atoms, 63 k-points, spin-polarised, cell with vacuum): 5.1 min on 16 vCPUs (AMD EPYC).", "r²SCAN relaxation in a fixed cell, 3 runs (spin-polarised, cell with vacuum): from 13 min (26 atoms, 63 k-points, 6 steps) to 69 min (52 atoms, 36 k-points, 5 steps) on 32 vCPUs, summing to 2.4 h.", "r²SCAN single point, 2 runs (26 atoms, spin-polarised): 3.9 min (780 k-points) and 15 min (130 k-points, cell with vacuum) on 16 vCPUs (AMD EPYC).", "r²SCAN single point, 3 runs (spin-polarised): from 5.8 min (26 atoms, 780 k-points) to 66 min (52 atoms, 65 k-points, cell with vacuum) on 32 vCPUs, summing to 1.8 h.", "r²SCAN relaxation in a fixed cell, with its SCF unconverged, 2 runs (52 atoms, 36 k-points, spin-polarised, cell with vacuum): 15 to 18 min each on 16 vCPUs (AMD EPYC).", "r²SCAN single point, with its SCF unconverged, 2 runs (52 atoms, 65 k-points, spin-polarised, cell with vacuum): 24 to 28 min each on 16 vCPUs (AMD EPYC).", "Together these used 172 vCPU-hours.", "These runs were for 4 cuts of its faces together."]}}